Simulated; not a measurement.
{"formula": "ZrN", "space_group": "Fm-3m", "property": "the elastic constants, and the bulk, shear and Young's moduli, in a hybrid", "method": {"name": "small strains in a hybrid, starting from the crystal as relaxed in r²SCANh", "program": "dft", "run_in": "r²SCANh", "as_run": ["The DFT code strained the relaxed crystal in r²SCANh. Its stresses are corrected for a coarse k-mesh by runs of r²SCAN. r²SCAN has next to no gap there, so that correction is rough. With unscreened exchange a metal's shear constants may be further off."], "in_general": "The crystal is strained slightly along each independent direction, in the hybrid that relaxed it and its own magnetic order. Each cell's atoms are relaxed on a coarse k-mesh, and r²SCAN's change of stress on a fine one corrects for that, except in a magnetic or correlated insulator, or where a strain nearly closes r²SCAN's gap. The moduli are Hill's means at 0 K. The DFT code relaxes the crystal and each strained cell's atoms, and gives the stresses. Our own scripts combine them and fit the constants."}, "caution": "Some of these results are doubtful; see the notes after them.", "values": {"bulk_modulus_in_GPa": 272, "shear_modulus_in_GPa": 162, "Young's_modulus_in_GPa": 406}, "structure": {"cell": {"a": 4.576}, "sites": [["Zr", "4a", 0, 0, 0], ["N", "4b", 0.5, 0.5, 0.5]], "relaxed_in": "r²SCANh", "starting_structure": "a measured one from the Crystallography Open Database"}, "notes_on_the_results": {"notes": ["The DFT code strained the relaxed crystal in r²SCANh. Its stresses are corrected for a coarse k-mesh by runs of r²SCAN. r²SCAN has next to no gap there, so that correction is rough. With unscreened exchange a metal's shear constants may be further off.", "Elastic constants in GPa (atoms relaxed under strains of about 2%): C₁₁ = 571, C₁₂ = 122, C₄₄ = 130.", "A polycrystal, by Hill's mean: bulk modulus 272 GPa, shear modulus 162 GPa, Young's modulus 406 GPa, Poisson's ratio 0.25.", "With 2,744 k-points on the coarse mesh in place of 1,728, the bulk and shear moduli are 272 and 159 GPa, and single strains' stiffnesses move by up to 3%.", "Held at the hybrid's lattice and not its own, and with its atoms relaxed, r²SCAN gives a bulk modulus of 272 GPa and a shear modulus of 159 GPa."], "on_the_method": {"caveats": ["With 2,744 k-points on the coarse mesh in place of 1,728, the bulk and shear moduli are 272 and 159 GPa, and single strains' stiffnesses move by up to 3%."]}}, "run_times": {"this_calculation": ["r²SCAN relaxation in a fixed cell for the elastic constants (2 atoms, 25×25×25 k-mesh, 1 step): 8 s on 4 vCPUs (AMD EPYC).", "r²SCAN relaxation in a fixed cell for the elastic constants, 2 runs (2 atoms, 25×25×25 k-mesh, 1 step): 7 to 14 s each on 16 vCPUs.", "r²SCANh relaxation in a fixed cell for the elastic constants, 2 runs (2 atoms, 12×12×12 k-mesh, 1 step): 81 s to 1.9 min each on 16 vCPUs.", "r²SCAN single point for the elastic constants, 6 runs (2 atoms): from 2 s (12×12×12 k-mesh) to 15 s (25×25×25 k-mesh) on 4 vCPUs (AMD EPYC), summing to 36 s.", "r²SCANh single point for the elastic constants, 2 runs (2 atoms, 14×14×14 k-mesh): 80 s each on 16 vCPUs (AMD EPYC).", "Together these used 1.7 vCPU-hours."]}}